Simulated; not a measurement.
{"formula": "C8H7BrO4", "space_group": "P2_1/c", "property": "relaxed structure and formation energy", "method": {"name": "r²SCAN+rVV10", "program": "dft", "known_error": "On molecular and organic crystals with hydrogen in our tests, none with a Hubbard U, it put 14 formation energies 0.1 eV per atom below their measured enthalpies, and made volumes 5% too small, on average. Its competing phases and elements may have used any of our builds. Put on one zero, their energies agreed within 0.13 meV per atom in nine of ten, but about one magnetic run in fifty ended in another state."}, "notes": ["The hull is built from a list of measured and predicted phases of these elements, in the same method. Most of those were relaxed by a learned potential and then loosely by DFT, which in a few left the potential's cell as it was.", "The formation energy leaves out zero-point energy, which matters with so much hydrogen.", "The cohesive energy is relative to free atoms, and not to free molecules.", "An organic compound can lie far above the hull and still keep, since its bonds change only over high barriers.", "The groups are judged by their atoms' distances, and leave out bonds to metals.", "A label such as C1 counts that element's sites, in the structure's order.", "The formation energy is relative to graphite, H₂ molecules, O₂ molecules and solid Br₂.", "Our list of phases has no other structure of this formula, so none was compared.", "In a crystal of molecules, the gap in r²SCAN+rVV10 was typically 35 to 45% narrower than by G₀W₀ in our tests."], "structure": {"cell": {"a": 3.829, "b": 21.918, "c": 10.025, "beta": 99.56}, "sites": [["C", "4e", 0.0439, 0.155, 0.1054], ["C", "4e", 0.0578, 0.0972, 0.1778], ["C", "4e", 0.1092, 0.5685, 0.9041], ["C", "4e", 0.12, 0.5457, 0.3639], ["C", "4e", 0.1198, 0.0119, 0.7902], ["C", "4e", 0.1542, 0.6666, 0.5314], ["C", "4e", 0.2544, 0.1935, 0.1883], ["C", "4e", 0.42, 0.1608, 0.3094], ["H", "4e", 0.0017, 0.6498, 0.6071], ["H", "4e", 0.1503, 0.0807, 0.5733], ["H", "4e", 0.1994, 0.7153, 0.548], ["H", "4e", 0.2066, 0.6048, 0.8456], ["H", "4e", 0.2888, 0.5467, 0.4622], ["H", "4e", 0.2918, 0.5601, 0.9972], ["H", "4e", 0.4052, 0.6422, 0.5494], ["O", "4e", 0.0914, 0.5121, 0.8299], ["O", "4e", 0.2799, 0.1021, 0.2996], ["O", "4e", 0.2993, 0.0556, 0.8355], ["O", "4e", 0.3578, 0.6756, 0.0974], ["Br", "4e", 0.3515, 0.2254, 0.6603]], "relaxed_in": "r²SCAN+rVV10", "before_relaxation": {"source": "a measured one from the Crystallography Open Database", "space_group": "P2_1/c", "cell": {"a": 3.916, "b": 22.192, "c": 10.273, "beta": 100.99}, "sites": [["C", "4e", 0.0498, 0.1549, 0.1071], ["C", "4e", 0.0561, 0.0973, 0.1787], ["C", "4e", 0.106, 0.5671, 0.9017], ["C", "4e", 0.1176, 0.547, 0.3616], ["C", "4e", 0.1207, 0.0103, 0.7904], ["C", "4e", 0.1544, 0.6668, 0.5332], ["C", "4e", 0.259, 0.1921, 0.1889], ["C", "4e", 0.4181, 0.1603, 0.3103], ["H", "4e", 0.0236, 0.6511, 0.5983], ["H", "4e", 0.1262, 0.0775, 0.5828], ["H", "4e", 0.1893, 0.7102, 0.5464], ["H", "4e", 0.1896, 0.5993, 0.8503], ["H", "4e", 0.258, 0.5483, 0.4479], ["H", "4e", 0.266, 0.5626, 0.9869], ["H", "4e", 0.3808, 0.6466, 0.5448], ["O", "4e", 0.0891, 0.5111, 0.8287], ["O", "4e", 0.2803, 0.1024, 0.3011], ["O", "4e", 0.297, 0.0533, 0.8367], ["O", "4e", 0.3639, 0.6756, 0.0962], ["Br", "4e", 0.3622, 0.2278, 0.6606]]}}, "values": {"formation_energy_eV_per_atom": -0.365, "energy_above_hull_meV_per_atom": 276, "cohesive_energy_eV_per_atom": 4.91, "band_gap_eV": 2.22, "gap_is_direct": true, "least_direct_gap_eV": 2.22, "density_g_per_cm3": 1.98, "volume_Å3_per_atom": 10.37, "magnetic_order": "none", "covalent_groups_of_non_metals_per_formula_unit": {"C8H7BrO4": 1}, "dimensions_of_bonding": 0, "is_polar": false, "nearest_neighbours_Å": {"C–H": 1.08, "C–O": 1.2, "C–C": 1.35, "C–Br": 1.85}, "neighbours": {"C1": "3 C (1 at 1.35, 1 at 1.46 and 1 at 1.48 Å)", "C2": "2 C at 1.35 and 1.46 Å and 1 O at 1.37 Å", "C3": "3 H at 1.09 Å and 1 O at 1.44 Å", "C4": "1 H at 1.08 Å and 2 C at 1.35 and 1.46 Å (C–C–C 127°)", "C5": "2 O at 1.22 and 1.33 Å and 1 C at 1.46 Å", "C6": "3 H (2 at 1.09 and 1 at 1.10 Å) and 1 C at 1.48 Å", "C7": "2 C at 1.35 and 1.46 Å (110° apart) and 1 Br at 1.85 Å", "C8": "2 O at 1.20 and 1.39 Å and 1 C at 1.46 Å", "H1, H2, H3, H4, H5, H6 and H7": "1 C at 1.08 to 1.10 Å", "O1 and O2": "2 C at 1.33 to 1.44 Å (108 to 116° apart)", "O3 and O4": "1 C at 1.20 to 1.22 Å", "Br": "1 C at 1.85 Å"}, "lowest_mixture_of_other_formulas": [{"formula": "(H3O)Br·2H2O", "space_group": "Cc", "share_of_atoms": 0.55, "formation_energy_eV_per_atom": -0.978, "structure_is_from": "the Materials Project"}, {"formula": "C", "share_of_atoms": 0.375}, {"formula": "CO2", "space_group": "Pa-3", "share_of_atoms": 0.075, "formation_energy_eV_per_atom": -1.384, "structure_is_from": "the Materials Project"}], "energy_above_that_mixture_meV_per_atom": 276}, "measured": ["Measured at 133 K: a = 3.916 Å, b = 22.192 Å, c = 10.273 Å and β = 100.99° (Klopfleisch et al., Organic letters, 2013; COD 1556230). The relaxed volume is 5.3% smaller. In the measured cell, the relaxed fractional coordinates put every atom but H within 0.07 Å of its measured place, and every H within 0.18 Å. A measured place of H is often rough, above all where it was found with X-rays, which hardly see H and put it too near the atom that it is bonded to."], "notes_on_the_results": {"notes": ["DFT reaches this structure both by itself and after a learned potential has taken the relaxation's first steps. No distortion of lower symmetry was looked for, except any that an order of spins or orbitals brings, so the crystal may be unstable against one.", "Its volume ends 5% smaller than in the measured structure from which it began. The calculation leaves out thermal and zero-point expansion.", "The strongest bonds, judged by their lengths, form separate C₈H₇O₄Br groups, and the shortest contact between those is H–H at 2.27 Å. Between atoms other than H it is C–O at 3.09 Å.", "No moments survive from a start with parallel spins.", "The band gap is direct, at Γ."]}, "run_times": {"relaxation_and_ground_state": ["The learned potential PET-MAD, first guess at the structure, which DFT may not use (80 atoms): 47 s on 4 vCPUs (AMD EPYC).", "r²SCAN+rVV10 single point, 2 runs (80 atoms, 12 k-points, spin-polarised): 13 to 14 s each on 16 vCPUs (AMD EPYC).", "r²SCAN+rVV10 relaxation, 4 runs (80 atoms): from 11 s (12 k-points, 2 steps) to 52 s (12 k-points, 17 steps) on 16 vCPUs (Intel Xeon), summing to 2.0 min.", "r²SCAN+rVV10 single point with band energies, 2 runs (80 atoms, 12 k-points): 11 s (bands at 5 k-points) and 37 s (bands at 67 k-points) on 16 vCPUs.", "Together these used 55 vCPU-minutes."]}}